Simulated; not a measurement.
{"formula": "MoFe2B4", "space_group": "Immm", "property": "Bader charges", "method": {"name": "r²SCAN, with Bader's analysis of the density", "program": "our DFT code", "known_error": "In our tests on over 100 crystals, our DFT code's and VASP's mean charges of an element differed by 0.01 e in the median, and by about 0.3 e at most, in perchlorates, where our DFT code's match a calculation with all the electrons."}, "notes": ["Sites are numbered by element in the order of the structure's list, and are given only where an element's atoms differ by 0.05 e or more.", "A Bader charge is not an oxidation state: in a salt it's usually smaller, and in an alloy it also counts how the atoms share the space.", "Our own script averages the atoms' charges, and gives any maximum of the density on a bond between two like atoms of a non-metal or metalloid to those atoms.", "Electrons between the atoms, as in an electride, count as an atom's unless the density has a maximum there.", "The remaining notes are on the crystal's structure and ground state.", "r²SCAN puts the magnetic metals Cr, Fe and Co too low in energy beside many of their compounds, so one that has been made can seem unstable, most of all where that element is among its competing phases.", "r²SCAN can give a metal moments that are too large, or that the real one lacks, and can choose the wrong order."], "caution": "The crystal's structure or ground state is in some doubt; see the notes after the results.", "structure": {"cell": {"a": 2.968, "b": 3.103, "c": 12.72}, "sites": [["Mo", "2a", 0, 0, 0], ["Fe", "4j", 0.5, 0, 0.1842], ["B", "4i", 0, 0, 0.4273], ["B", "4j", 0.5, 0, 0.3504]], "relaxed_in": "r²SCAN", "starting_structure": "a calculated one from the Materials Project"}, "values": {"mean_charges_e": {"Mo": 1.06, "Fe": 0.53, "B": -0.53}, "charges_of_unlike_sites_e": {"B1": -0.64, "B2": -0.42}, "mean_basin_volumes_Å3": {"Mo": 11.0, "Fe": 9.1, "B": 7.3}}, "ground_state": {"method": "r²SCAN", "program": "our DFT code", "energy_above_hull_meV_per_atom": 30, "magnetic_order": "antiferromagnetic"}, "notes_on_the_results": {"notes": ["The remaining notes are on the crystal's structure and ground state.", "In its magnetic order, a distortion strains the crystal by up to 0.2%, which is averaged out in the structure that is given."]}, "run_times": {"this_property": ["Our DFT code, r²SCAN single point with Bader charges (14 atoms, 864 k-points, spin-polarised): 43 s on 16 vCPUs (AMD EPYC)."]}}